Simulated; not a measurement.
{"formula": "SrAu2O4", "space_group": "I4_1/a", "property": "point defect", "of": {"defect": "Cl on O's site"}, "method": {"name": "DD-RSH-CAM supercell at one k-point, with the atoms held where r²SCAN left them after a search in PBEsol, and corrected for its size", "program": "VASP 6.6.1, with our DFT code for the band gap and the permittivities, and pydefect 0.10.1 for the correction", "known_error": "Seventeen donors' levels were 0.19 eV from measured ones on average, but the six deeper than 0.1 eV were 0.4 off and the worst 1.7."}, "notes": ["Charges from +1 to −1 were calculated, in a supercell of 70 atoms whose images lie 10.2 Å apart. There, at one mean-value k-point, away from Γ, VASP relaxed eleven defect structures with PBEsol, and then, with r²SCAN, the best at each charge that the defect held. A relaxation stops, often at its first step in the second functional, once it is predicted to gain under 4 meV more in the first or 8 meV in the second, and that gain is counted. One that runs out of steps may have up to 50 meV left. The size correction (after Kumagai and Oba) uses a static permittivity of 8.9 to 10.8 by axis.", "Each charge's spin was chosen at a k-point that splits degenerate levels, and in PBEsol unless another came close there, so a higher one may be the true one. Only the nearest neighbours are listed, so longer bonds may be left out.", "The remaining notes are on the crystal's structure and ground state.", "In our tests on compounds of Rh, Ir, Pd, Pt or Au with oxygen or a halogen, the gap in r²SCAN was typically 30 to 50% narrower than HSE06's, which may itself be too wide.", "With spin–orbit coupling a gap in r²SCAN is usually too narrow, so it needn't be nearer the real one than the gap without."], "caution": "Some of these results are doubtful; see the notes after them.", "structure": {"origin_choice": 2, "cell": {"a": 6.213, "c": 10.188}, "sites": [["Sr", "4a", 0, 0.25, 0.125], ["Au", "8d", 0, 0, 0.5], ["O", "16f", 0.151, 0.4692, 0.3268]], "relaxed_in": "r²SCAN", "starting_structure": "a measured one from the Crystallography Open Database"}, "values": {"host_band_gap_eV": 4.21, "stable_charges": [1, 0, -1], "transition_levels": [{"charges": "+1/0", "above_valence_band_eV": 3.11, "below_conduction_band_eV": 1.1}, {"charges": "0/-1", "above_valence_band_eV": 3.17, "below_conduction_band_eV": 1.04}]}, "ground_state": {"method": "r²SCAN", "program": "our DFT code", "energy_above_hull_meV_per_atom": 0, "magnetic_order": "none"}, "notes_on_the_results": {"notes": ["VASP then ran DD-RSH-CAM on three of the defect's structures and on the perfect cell, with the atoms held. Those are the states that were stable in r²SCAN or might become so, and the hybrid hasn't tested any other charge. The valence-band top is the perfect cell's highest level, moved by r²SCAN's step from its k-point to the true top, and the gap of 4.2 eV is DD-RSH-CAM's by our DFT code. These values leave out spin–orbit coupling, which narrows the ground state's gap by 0.11 eV. DD-RSH-CAM's share of exact exchange falls from 100% at short range to 17% at long range, which is the inverse of the crystal's electronic permittivity, and is half way between at 0.3 Å. Where a band edge is made of d levels whose shell isn't full, DD-RSH-CAM's gap can be far too wide: by 1 to 3 eV in the monoxides from MnO to NiO (Liu et al., 2020, J. Phys.: Condens. Matter 32, 015502). In our tests it is 0.7 eV too wide in TiO₂, whose shell is empty, and in LiCoO₂, whose cobalt has no moment, it is 6.5 eV where HSE06 gives 4.2.", "As the Fermi level rises through the gap, the defect's charge goes from +1 to 0, then −1. (+1/0) lies 3.11 eV above the valence-band top and 1.10 eV below the conduction-band bottom. (0/−1) lies 3.17 eV above the valence-band top and 1.04 eV below the conduction-band bottom.", "Counting from the valence-band top, the study from r²SCAN's energies, in HSE06's gap of 3.3 eV, has (+1/0) at 2.36 eV; (0/−1) at 2.72 eV. That puts (+1/0) 0.89 eV and (0/−1) 0.53 eV below HSE06's conduction-band bottom.", "At a charge of +1, it has 2 Au at 2.26 Å and 2 Sr at 2.83 to 2.86 Å, where O had 2 Au at 2.01 Å and 2 Sr at 2.61 to 2.64 Å. At a charge of 0, with one unpaired electron and 64% of the atoms' spin on one Au and one O, it has 2 Au at 2.26 to 2.31 Å and 2 Sr at 2.80 to 2.84 Å, where O had 2 Au at 2.01 Å and 2 Sr at 2.61 to 2.64 Å. At a charge of −1, with two unpaired electrons and 57% of the atoms' spin on two Au and one O, it has 2 Au at 2.33 to 2.41 Å, 2 Sr at 2.72 to 2.77 Å and 2 O at 2.82 Å, where O had 2 Au at 2.01 Å, 2 Sr at 2.61 to 2.64 Å and 2 O at 2.71 Å, and lies 0.3 Å off the site.", "At a charge of 0, DD-RSH-CAM leaves a force of 1.2 eV/Å, net of any in the perfect cell, on an atom, so that state might gain up to some tenths of an eV by relaxing.", "The charge 0 is stable by only 0.03 eV, which is within this method's error, so it may not be stable at all."]}, "run_times": {"this_property": ["Our DFT code, r²SCAN DFPT permittivity and Born charges with their ground state (14 atoms, 75 k-points, further k-points of its own for the field's response): 24 s on 4 vCPUs (Intel Xeon 6975P-C).", "Our DFT code, RPA@r²SCAN dielectric matrix at one q-point with its ground state (14 atoms, 4 k-points, 820 empty bands, 150 eV screening cutoff): 10 s on 16 vCPUs (AMD EPYC).", "Our DFT code, DD-RSH-CAM single point (14 atoms, 4×4×4 k-mesh): 32 s on 16 vCPUs (AMD EPYC).", "Our DFT code, DD-RSH-CAM's screened stand-in single point with band energies (14 atoms, 4×4×4 k-mesh, bands at 2 k-points): 64 s on 16 vCPUs (Intel Xeon).", "Our DFT code, r²SCAN single point (14 atoms, 4×4×4 k-mesh): 8 s on 4 vCPUs (AMD EPYC).", "Our DFT code, HSE06 single point with band energies (14 atoms, 4×4×4 k-mesh, bands at 2 k-points): 44 s on 16 vCPUs (AMD EPYC).", "Our DFT code, r²SCAN single point with band energies (14 atoms, 5×5×5 k-mesh, bands at 4 k-points): 10 s on 4 vCPUs (AMD EPYC).", "Our DFT code, r²SCAN DFPT Γ-point phonons, permittivity and Born charges with their ground state (14 atoms, 75 k-points, further k-points of its own for the field's response): 20 s on 16 vCPUs (AMD EPYC).", "pydefect, finite-size charge corrections, 13 runs: 2 to 3 s each on 4 vCPUs (AMD EPYC), summing to 32 s.", "Its runs, timed or not, include those on the perfect crystal, and the semilocal search for the defect's structures."]}}